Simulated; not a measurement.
{"formula": "Rb2GeSe3", "space_group": "C2/m", "property": "Seebeck coefficient against doping and temperature", "of": {"carriers": "holes"}, "method": {"name": "Boltzmann equation at a constant relaxation time, on HSE06's bands with spin–orbit coupling, as our own script fitted them to its levels and r²SCAN's", "program": "The DFT code and BoltzTraP2 26.3.1", "known_error": "In our only tests with gaps over 1 eV in r²SCAN, on three oxides and TiCoSb, whose gaps reach 2.2 eV, it fell short of all 14 measured coefficients, typically by a third."}, "notes": ["BoltzTraP2 interpolated the bands from 222 k-points that symmetry leaves distinct, and misses further points near the edges by about 2 meV.", "Each mass is that of one parabolic band with as many holes and the same conductivity or Seebeck coefficient.", "The values without an axis are for grains of all orientations side by side. In so low a symmetry the axes are the conductivity's principal ones, which are found anew at each doping and temperature.", "While one sign of carrier conducts, the coefficient depends on how the relaxation time changes with energy, and not on its length. The second set of values has scattering in proportion to the density of states, which in doped crystals missed measurements by more, nearly always falling short, and sometimes had the wrong sign.", "The highest power factor is sought among the dopings of 10¹⁷ to 10²¹ per cm³ that give the coefficient the carriers' own sign, and leave the Fermi level within 0.5 eV of the gap.", "Doping only moves the Fermi level in the static crystal's bands, which is crude at 10²¹ per cm³. Phonon drag and polarons are left out, and whether the crystal can be so doped or so heated isn't calculated.", "The remaining notes are on the crystal's structure and ground state.", "The gap in r²SCAN+rVV10 is typically 20 to 30% too narrow, by our tests."], "structure": {"cell": {"a": 13.769, "b": 7.11, "c": 9.937, "beta": 124.15}, "sites": [["Rb", "4i", 0.0867, 0, 0.368], ["Rb", "4i", 0.3062, 0, 0.1795], ["Ge", "4i", 0.3801, 0, 0.8129], ["Se", "4g", 0, 0.2483, 0], ["Se", "4i", 0.1986, 0, 0.7725], ["Se", "4i", 0.3898, 0, 0.5894]], "relaxed_in": "r²SCAN+rVV10", "starting_structure": "a calculated one from the Materials Project"}, "values": {"net_doping_per_cm3": [1e+18, 1e+19, 1e+20, 1e+21], "seebeck_coefficient_microvolt_per_K": {"300 K": [664, 466, 271, 86], "600 K": [729, 530, 332, 136], "900 K": [765, 566, 368, 170]}, "seebeck_coefficient_with_scattering_by_density_of_states_microvolt_per_K": {"300 K": [586, 389, 202, 49], "600 K": [680, 481, 284, 95], "900 K": [726, 528, 330, 134]}, "seebeck_coefficient_by_axis_microvolt_per_K": {"best conducting": {"300 K": [673, 475, 278, 87], "600 K": [730, 531, 333, 134], "900 K": [762, 564, 365, 166]}, "second": {"300 K": [628, 431, 238, 77], "600 K": [714, 516, 319, 131], "900 K": [763, 564, 366, 174]}, "third": {"300 K": [653, 455, 260, 96], "600 K": [745, 547, 350, 163], "900 K": [788, 589, 391, 196]}}, "conductivity_over_relaxation_time_1e18_per_ohm_m_s": {"300 K": [0.016, 0.16, 1.6, 13], "600 K": [0.01, 0.1, 1.0, 8.3], "900 K": [0.0069, 0.069, 0.68, 5.8]}, "conductivity_over_relaxation_time_by_axis_1e18_per_ohm_m_s": {"best conducting": {"300 K": [0.036, 0.36, 3.6, 31], "600 K": [0.024, 0.24, 2.4, 20], "900 K": [0.016, 0.16, 1.6, 13]}, "second": {"300 K": [0.0083, 0.082, 0.77, 4.9], "600 K": [0.0044, 0.044, 0.43, 3.3], "900 K": [0.0028, 0.028, 0.27, 2.3]}, "third": {"300 K": [0.0037, 0.037, 0.36, 2.5], "600 K": [0.0025, 0.025, 0.25, 2.1], "900 K": [0.0018, 0.018, 0.18, 1.6]}}, "fermi_level_below_the_valence_band_top_eV": {"300 K": [-0.13, -0.07, -0.01, 0.08], "600 K": [-0.33, -0.21, -0.09, 0.04], "900 K": [-0.56, -0.38, -0.2, -0.01]}, "conductivity_mass_in_electron_masses": {"300 K": [1.8, 1.8, 1.8, 2.2], "600 K": [2.7, 2.7, 2.8, 3.4], "900 K": [4.1, 4.1, 4.2, 4.9]}, "seebeck_mass_in_electron_masses": {"300 K": [3.7, 3.7, 3.7, 3.0], "600 K": [3.1, 3.1, 3.0, 2.7], "900 K": [2.7, 2.7, 2.7, 2.4]}, "highest_power_factor_over_relaxation_time_1e10_W_per_m_K2_s": {"300 K": 15, "600 K": 18, "900 K": 17}, "doping_at_that_power_factor_per_cm3": {"300 K": 3e+20, "600 K": 5e+20, "900 K": 7e+20}, "seebeck_coefficient_at_that_power_factor_microvolt_per_K": {"300 K": 173, "600 K": 194, "900 K": 196}, "gap_of_these_bands_eV": 2.44}, "ground_state": {"method": "r²SCAN+rVV10", "program": "dft", "energy_above_hull_meV_per_atom": 0, "magnetic_order": "none"}, "notes_on_the_results": {"notes": ["The bands are r²SCAN's, corrected by a fit to HSE06's own levels at 36 k-points. Near the edges the fit misses a point that is left out of it by about 6 meV, on average.", "The bands have a gap of 2.44 eV, against a gap of 1.83 eV in r²SCAN with spin–orbit coupling.", "Within 0.3 eV of their top, the valence bands have maxima at Γ (one valley), at Γ (one valley, 0.03 eV lower) and at the zone-boundary point k = (1, 0, −0.5) (one valley, 0.21 eV lower). Here k is in the reciprocal axes of the conventional cell. Near the valence band's top the fit misses one of HSE06's own levels by 28 meV, so a valley there may be only the fit's, and the holes' masses and coefficients may be well off. Valleys with a barrier of under 15 meV between them count as one."]}, "run_times": {"this_property": ["r²SCAN single point, 2 runs (12 atoms): 10 s (30 k-points) and 24 s (108 k-points) on 4 vCPUs (AMD EPYC).", "r²SCAN single point with band energies (12 atoms, 30 k-points, bands at 73 k-points): 10 s on 16 vCPUs (AMD EPYC).", "r²SCAN single point with band energies, 2 runs (12 atoms, 30 k-points): 12 s (bands at 11 k-points) and 13 s (bands at 22 k-points) on 4 vCPUs (AMD EPYC).", "r²SCAN+SOC single point with band energies, 7 runs (12 atoms, 30 k-points): from 15 s (bands at 6 k-points) to 45 s (bands at 68 k-points) on 16 vCPUs (AMD EPYC), summing to 3.5 min.", "Gaussian-process model of a hybrid's correction to the bands, 3 runs: 2 to 3 s each on 4 vCPUs (AMD EPYC), summing to 7 s.", "HSE06+SOC single point with band energies, 3 runs (12 atoms, 12 k-points, light settings): from 77 s (bands at 9 k-points) to 1.8 min (bands at 12 k-points) on 32 vCPUs (AMD EPYC), summing to 4.5 min.", "BoltzTraP2, band interpolation and Boltzmann transport (12 atoms, 11 bands, 222 irreducible k-points): 5 s on 4 vCPUs (AMD EPYC).", "BoltzTraP2, band interpolation and search for valleys (12 atoms, 11 bands, 222 irreducible k-points): 3 s on 4 vCPUs (AMD EPYC).", "Together these used 3.5 vCPU-hours."]}}